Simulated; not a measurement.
{"formula": "LiGaBr4", "space_group": "P2_1/c", "property": "phonon spectrum", "method": {"name": "harmonic phonons by finite displacements in r²SCAN+rVV10", "program": "The DFT code for the forces and phonopy 4.13 for the interpolation, with our own scripts for the force constants and sums", "known_error": "In our tests of r²SCAN on insulators without moments, the highest optical frequency at Γ, without any longitudinal shift, was typically 1.3% from the measured one (91 crystals) and the entropy at 298 K 1.2% (62), with nine in ten within about 6 and 4%, but one soft polar mode was 30% too low."}, "notes": ["The force constants are from frozen waves at 8 distinct wavevectors, on a superlattice that is at least 13 Å across.", "The LO–TO splitting is from Born charges and ε∞ found by perturbation theory with r²SCAN.", "The optical frequencies at Γ are without the shift of the longitudinal modes.", "The sums over the modes are given whether or not the crystal survives to each temperature, and leave out anharmonicity and thermal expansion.", "An instability between the calculated wavevectors could be missed, as could a weak one to a uniform strain.", "The Debye temperature is that of a Debye spectrum with the same mean frequency, and can lie far from the usual one, which rests on the sound waves.", "The dispersion's lines are in the reciprocal axes of the conventional cell, and run from Γ up to the wave that doubles the primitive cell. A point with * is interpolated, which is least sure for the lowest branches, and can make a real mode imaginary. At ζ = 0 the longitudinal modes have their shift for that direction.", "Wavevectors q are in the reciprocal axes of the conventional cell.", "The remaining notes are on the crystal's structure and ground state.", "The gap of a halide in r²SCAN+rVV10 is typically 25 to 35% too narrow, by our tests."], "values": {"has_imaginary_modes": false, "highest_frequency_cm-1": 314, "optical_frequencies_at_gamma_cm-1": [28, 31, 35, 37, 41, 42, 47, 49, 50, 50, 52, 52, 54, 56, 56, 58, 62, 64, 67, 68, 70, 80, 80, 82, 82, 84, 85, 92, 92, 95, 95, 99, 99, 101, 106, 106, 107, 111, 113, 114, 117, 155, 163, 170, 182, 202, 202, 203, 205, 210, 210, 211, 211, 227, 228, 240, 243, 261, 263, 266, 276, 282, 289, 289, 293, 298, 306, 310, 311], "highest_longitudinal_frequency_at_gamma_cm-1": 313, "frequencies_at_zone_boundary_cm-1": {"q = (0, 0, 1/2)": [18, 18, 19, 19, 30, 30, 38, 38, 45, 45, 48, 48, 51, 51, 53, 53, 58, 58, 58, 58, 67, 67, 69, 69, 79, 79, 83, 83, 85, 85, 92, 92, 94, 94, 99, 99, 104, 104, 108, 108, 111, 111, 116, 116, 158, 158, 189, 189, 203, 203, 205, 205, 210, 210, 211, 211, 227, 227, 249, 249, 263, 263, 278, 278, 283, 283, 293, 293, 308, 308, 311, 311], "q = (0, 1/2, 0)": [28, 28, 32, 32, 36, 36, 42, 42, 44, 44, 46, 46, 47, 47, 56, 56, 58, 58, 60, 60, 65, 65, 69, 69, 73, 73, 82, 82, 84, 84, 91, 91, 96, 96, 99, 99, 104, 104, 108, 108, 111, 111, 116, 116, 162, 162, 175, 175, 202, 202, 202, 202, 210, 210, 210, 210, 227, 227, 244, 244, 267, 267, 269, 269, 290, 290, 297, 297, 300, 300, 313, 313], "q = (1/2, 0, 0)": [28, 31, 32, 33, 38, 41, 42, 42, 43, 44, 48, 49, 52, 53, 54, 56, 57, 59, 61, 62, 65, 67, 70, 73, 74, 79, 83, 84, 86, 86, 87, 91, 95, 97, 98, 99, 102, 103, 107, 108, 111, 113, 115, 118, 157, 162, 170, 172, 204, 204, 204, 204, 215, 217, 221, 221, 229, 234, 254, 258, 260, 269, 271, 272, 286, 287, 290, 290, 298, 305, 307, 307], "q = (0, 1/2, 1/2)": [28, 28, 33, 33, 35, 35, 41, 41, 46, 46, 46, 46, 49, 49, 52, 52, 58, 58, 62, 62, 65, 65, 67, 67, 74, 74, 84, 84, 84, 84, 90, 90, 97, 97, 98, 98, 106, 106, 109, 109, 111, 111, 116, 116, 167, 167, 171, 171, 202, 202, 202, 202, 210, 210, 210, 210, 227, 227, 242, 242, 266, 266, 270, 270, 289, 289, 294, 294, 307, 307, 310, 310], "q = (1/2, 0, 1/2)": [32, 32, 34, 34, 35, 35, 37, 37, 47, 47, 51, 51, 53, 53, 56, 56, 59, 59, 60, 60, 66, 66, 70, 70, 76, 76, 84, 84, 87, 87, 92, 92, 95, 95, 100, 100, 100, 100, 107, 107, 114, 114, 116, 116, 159, 159, 172, 172, 204, 204, 204, 204, 215, 215, 222, 222, 232, 232, 254, 254, 265, 265, 277, 277, 280, 280, 292, 292, 302, 302, 308, 308], "q = (1/2, 1/2, 0)": [36, 36, 38, 38, 39, 39, 44, 44, 47, 47, 49, 49, 50, 50, 54, 54, 59, 59, 62, 62, 65, 65, 71, 71, 76, 76, 81, 81, 85, 85, 92, 92, 97, 97, 99, 99, 103, 103, 106, 106, 112, 112, 115, 115, 163, 163, 168, 168, 203, 203, 204, 204, 215, 215, 220, 220, 231, 231, 252, 252, 265, 265, 272, 272, 279, 279, 295, 295, 301, 301, 304, 304], "q = (1/2, 1/2, 1/2)": [36, 36, 38, 38, 41, 41, 44, 44, 46, 46, 48, 48, 49, 49, 54, 54, 59, 59, 63, 63, 64, 64, 70, 70, 75, 75, 84, 84, 86, 86, 92, 92, 96, 96, 98, 98, 102, 102, 108, 108, 113, 113, 115, 115, 164, 164, 165, 165, 203, 203, 204, 204, 216, 216, 218, 218, 232, 232, 251, 251, 265, 265, 275, 275, 278, 278, 293, 293, 301, 301, 305, 305]}, "dispersion_cm-1": {"(ζ, 0, 0)": {"ζ = 0": [0, 0, 0, 28, 31, 35, 37, 41, 42, 47, 49, 50, 50, 52, 53, 54, 56, 57, 58, 62, 64, 67, 69, 70, 80, 80, 82, 83, 84, 85, 92, 92, 95, 95, 99, 99, 101, 106, 107, 107, 113, 114, 114, 117, 155, 163, 170, 182, 202, 203, 205, 206, 210, 211, 211, 227, 228, 229, 243, 255, 261, 266, 276, 280, 289, 289, 289, 293, 304, 306, 310, 311], "ζ = 1/4*": [15, 17, 31, 33, 37, 38, 39, 42, 43, 45, 46, 48, 50, 52, 55, 55, 58, 59, 61, 61, 65, 66, 69, 70, 78, 80, 82, 83, 84, 88, 90, 92, 94, 95, 99, 101, 102, 102, 107, 110, 111, 113, 115, 117, 156, 162, 170, 176, 203, 203, 205, 205, 212, 213, 218, 225, 230, 231, 250, 255, 261, 266, 273, 276, 287, 289, 291, 291, 302, 305, 308, 309], "ζ = 1/2": [28, 31, 32, 33, 38, 41, 42, 42, 43, 44, 48, 49, 52, 53, 54, 56, 57, 59, 61, 62, 65, 67, 70, 73, 74, 79, 83, 84, 86, 86, 87, 91, 95, 97, 98, 99, 102, 103, 107, 108, 111, 113, 115, 118, 157, 162, 170, 172, 204, 204, 204, 204, 215, 217, 221, 221, 229, 234, 254, 258, 260, 269, 271, 272, 286, 287, 290, 290, 298, 305, 307, 307]}, "(0, ζ, 0)": {"ζ = 0": [0, 0, 0, 28, 31, 35, 37, 41, 42, 47, 49, 50, 51, 52, 53, 56, 56, 56, 58, 62, 64, 67, 68, 70, 80, 80, 82, 82, 84, 85, 92, 93, 95, 95, 99, 99, 101, 106, 106, 107, 111, 113, 114, 117, 155, 170, 175, 182, 202, 202, 203, 205, 210, 210, 211, 211, 227, 228, 240, 245, 261, 263, 266, 282, 289, 289, 292, 298, 306, 309, 310, 311], "ζ = 1/4*": [16, 17, 26, 31, 32, 36, 39, 40, 43, 46, 47, 50, 50, 52, 53, 53, 57, 58, 59, 62, 64, 67, 68, 69, 76, 78, 81, 83, 84, 85, 92, 92, 95, 97, 97, 99, 102, 105, 107, 109, 110, 113, 115, 117, 156, 169, 175, 178, 201, 202, 203, 203, 210, 210, 211, 211, 227, 227, 242, 244, 261, 265, 268, 280, 288, 290, 292, 297, 302, 307, 312, 313], "ζ = 1/2": [28, 28, 32, 32, 36, 36, 42, 42, 44, 44, 46, 46, 47, 47, 56, 56, 58, 58, 60, 60, 65, 65, 69, 69, 73, 73, 82, 82, 84, 84, 91, 91, 96, 96, 99, 99, 104, 104, 108, 108, 111, 111, 116, 116, 162, 162, 175, 175, 202, 202, 202, 202, 210, 210, 210, 210, 227, 227, 244, 244, 267, 267, 269, 269, 290, 290, 297, 297, 300, 300, 313, 313]}, "(0, 0, ζ)": {"ζ = 0": [0, 0, 0, 28, 31, 35, 37, 41, 42, 47, 49, 50, 50, 52, 53, 54, 56, 56, 58, 62, 64, 67, 69, 70, 80, 80, 82, 83, 84, 85, 92, 92, 95, 95, 99, 99, 101, 106, 107, 108, 112, 113, 114, 117, 155, 163, 182, 194, 202, 203, 205, 205, 210, 210, 211, 211, 227, 228, 243, 254, 261, 266, 276, 277, 282, 289, 289, 293, 306, 310, 311, 311], "ζ = 1/4*": [9, 10, 16, 25, 27, 36, 38, 42, 42, 44, 49, 49, 50, 52, 52, 54, 56, 58, 58, 60, 66, 67, 69, 69, 79, 80, 83, 83, 85, 85, 92, 92, 94, 95, 99, 99, 102, 106, 107, 109, 111, 112, 115, 117, 156, 161, 184, 193, 202, 203, 205, 205, 210, 210, 210, 211, 227, 228, 245, 253, 261, 265, 276, 278, 281, 287, 290, 293, 306, 309, 311, 311], "ζ = 1/2": [18, 18, 19, 19, 30, 30, 38, 38, 45, 45, 48, 48, 51, 51, 53, 53, 58, 58, 58, 58, 67, 67, 69, 69, 79, 79, 83, 83, 85, 85, 92, 92, 94, 94, 99, 99, 104, 104, 108, 108, 111, 111, 116, 116, 158, 158, 189, 189, 203, 203, 205, 205, 210, 210, 211, 211, 227, 227, 249, 249, 263, 263, 278, 278, 283, 283, 293, 293, 308, 308, 311, 311]}}, "density_of_states": {"bin_width_cm-1": 20, "percent_of_modes": [1, 8, 17, 10, 14, 11, 0, 1, 4, 0, 10, 3, 3, 6, 5, 5]}, "mean_frequency_cm-1": 137, "mean_frequency_by_element_cm-1": {"Li": 213, "Ga": 191, "Br": 105}, "debye_temperature_of_the_mean_frequency_K": 263, "widest_gap_cm-1": 36, "branch_groups": [{"branches": 44, "range_cm-1": [0, 118], "kinetic_energy_percent": {"Br": 87, "Ga": 11}}, {"branches": 4, "range_cm-1": [154, 194], "kinetic_energy_percent": {"Li": 82, "Br": 16}}, {"branches": 24, "range_cm-1": [201, 314], "kinetic_energy_percent": {"Br": 38, "Li": 33, "Ga": 29}}], "zero_point_energy_meV_per_atom": 25.5, "vibrational_free_energy_meV_per_atom": {"50 K": 24, "100 K": 17, "200 K": -10, "298 K": -49, "600 K": -210, "1000 K": -482}, "vibrational_entropy_J_per_K_mol_atoms": {"50 K": 8.4, "100 K": 18.6, "200 K": 32.7, "298 K": 42.0, "600 K": 59.0, "1000 K": 71.6}, "isochoric_heat_capacity_J_per_K_mol_atoms": {"50 K": 11.5, "100 K": 17.8, "200 K": 22.4, "298 K": 23.7, "600 K": 24.6, "1000 K": 24.8}, "isochoric_specific_heat_at_298_K_J_per_g_K": 0.359, "mean_on_site_force_constant_N_per_m": {"Li": 20, "Ga": 197, "Br": 77}, "rms_displacement_along_one_axis_at_298_K_Å": {"Li": 0.211, "Ga": 0.145, "Br": 0.165}, "rms_displacement_along_one_axis_at_0_K_Å": {"Li": 0.114, "Ga": 0.049, "Br": 0.055}, "rms_displacement_by_axis_at_298_K_Å": {"Li": {"a": 0.195, "b": 0.228, "c": 0.209}, "Ga": {"a": 0.133, "b": 0.158, "c": 0.142}, "Br": {"a": 0.156, "b": 0.174, "c": 0.166}}}, "structure": {"cell": {"a": 7.38, "b": 6.736, "c": 13.48, "beta": 92.85}, "sites": [["Li", "4e", 0.1482, 0.0088, 0.3733], ["Ga", "4e", 0.2984, 0.1772, 0.5998], ["Br", "4e", 0.0632, 0.1745, 0.187], ["Br", "4e", 0.1892, 0.6474, 0.067], ["Br", "4e", 0.3122, 0.1726, 0.945], ["Br", "4e", 0.4315, 0.6867, 0.8052]], "relaxed_in": "r²SCAN+rVV10", "starting_structure": "a calculated one from the Materials Project"}, "ground_state": {"method": "r²SCAN+rVV10", "program": "dft", "energy_above_hull_meV_per_atom": 0, "magnetic_order": "none"}, "notes_on_the_results": {"notes": ["The zone's boundary is listed only where a wave doubles the cell. The softest mode there has 82% of its kinetic energy on Br and 17% on Ga, and moves the atoms mostly along b. Br moves furthest."]}, "run_times": {"this_property": ["r²SCAN+rVV10 single point, 163 runs: from 10 s (24 atoms, 32 k-points) to 35 s (48 atoms, 16 k-points) on 16 vCPUs, summing to 61 min.", "r²SCAN DFPT permittivity and Born charges with their ground state (24 atoms, 18 k-points, further k-points of its own for the field's response): 22 s on 16 vCPUs (AMD EPYC).", "phonopy, phonon spectrum and thermal properties from given force constants (24 atoms): 4 s on 4 vCPUs (AMD EPYC).", "phonopy, phonon density of states from given force constants (24 atoms): 2 s on 4 vCPUs (AMD EPYC).", "phonopy, phonon dispersion from given force constants (24 atoms): 2 s on 4 vCPUs (AMD EPYC).", "Together these used 16 vCPU-hours."]}}